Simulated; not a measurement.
{"formula": "PtIr2Te6", "space_group": "C2/m", "property": "plasma frequency and Fermi velocity", "method": {"name": "r²SCAN+rVV10", "program": "The DFT code and BoltzTraP2 26.3.1", "known_error": "In our tests on 28 metals, its plasma frequencies missed the measured ones by 13% in the median and were mostly too high, most of all in the magnets Fe and FeSn, at 1.7 and 2.6 times the measured."}, "notes": ["BoltzTraP2 interpolated the bands from 264 irreducible k-points. The sums over the Fermi surface are at 300 K, without spin–orbit coupling. The plasma frequency is Drude's, unscreened. All electrons are taken to have one mean free path λ, which isn't calculated. Correlations that make electrons heavier are left out."], "structure": {"cell": {"a": 20.03, "b": 4.039, "c": 5.471, "beta": 91.25}, "sites": [["Pt", "2a", 0, 0, 0], ["Ir", "4i", 0.34, 0, 0.5035], ["Te", "4i", 0.1223, 0, 0.2143], ["Te", "4i", 0.2204, 0, 0.7363], ["Te", "4i", 0.4544, 0, 0.2841]], "relaxed_in": "r²SCAN+rVV10", "starting_structure": "a calculated one from the Open Quantum Materials Database"}, "values": {"plasma_frequency_eV": 2.87, "rms_fermi_velocity_1e5_m_per_s": 4.86, "resistivity_times_mean_free_path_1e-16_ohm_m2": 31.6, "lowest_plasma_frequency_eV": 2.14, "highest_plasma_frequency_eV": 3.43, "resistivity_times_mean_free_path_along_best_axis_1e-16_ohm_m2": 23.2, "resistivity_times_mean_free_path_along_worst_axis_1e-16_ohm_m2": 50.3}, "ground_state": {"method": "r²SCAN+rVV10", "program": "dft", "energy_above_hull_meV_per_atom": 66, "magnetic_order": "none"}, "notes_on_the_results": {"notes": ["The plasma frequency is 3.43 eV at 31° from [10−1], 2.89 along b and 2.14 at 28° from [101], with a root mean square of 2.87. On their own k-mesh, these sums have 0.33 states per eV and atom at the Fermi level.", "The resistivity times λ is 23.2 × 10⁻¹⁶ Ω m² at 32° from [10−1], 31.2 along b and 50.3 at 27° from [101], with a harmonic mean of 31.6."]}, "run_times": {"this_property": ["r²SCAN+rVV10 single point with band energies, 3 runs (9 atoms, 200 k-points): from 11 s (bands at 95 k-points) to 21 s (bands at 320 k-points) on 16 vCPUs, summing to 52 s.", "BoltzTraP2, band interpolation and Boltzmann transport, 2 runs (9 atoms, 3 bands): 3 s (95 irreducible k-points) and 4 s (264 irreducible k-points) on 4 vCPUs (Intel Xeon).", "Together these used 14 vCPU-minutes."]}}